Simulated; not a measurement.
{"material": "amorphous Si₈₂Al₁₈ oxynitride with 73% N", "nominal_atomic_percent": {"Al": 7.5, "N": 42.57, "O": 15.75, "Si": 34.18}, "how_its_cells_were_made": "The learned potential PET-MAD-S 1.6 cooled 6 melts of about 102 atoms (starting temperature 3800 to 4200 K) at 84 to 92 K/ps, with its pressure corrected to DFT's, to 45% of their starting temperature, and then to 300 K in a few ps. VASP, in r²SCAN+rVV10 without spin, then relaxed each glass's atoms and volume at 0 K. Springs kept the hot anions from pairing. So fast a quench leaves more disorder than a real glass has, and the composition may really crystallise or unmix.", "cells": 6, "density": {"method": "The volume that VASP's r²SCAN+rVV10 gave after the learned potential's quench.", "known_error": "It was 4% from the measured density (root mean square) in 45 oxide glasses and dense films.", "g_per_cm3": 2.93}, "thermal_conductivity": {"method": "Calculated by the harmonic theory of Allen and Feldman, in r²SCAN+rVV10 without spin, by our plane-wave PAW DFT code. That relaxed each cell's atoms again at its volume, to 0.003 eV/Å, and found its force constants by perturbation theory, at 500 eV and Γ. They were interpolated to 4×4×4 wavevectors, with the long-ranged forces of the Born charges. A mode's diffusivity sums its couplings to the others by the heat flux, and we gave that sum's delta function a Gaussian's standard deviation of 1.7 to 1.8 meV, which is four spacings of the lower half of the modes. The modes have Bose–Einstein statistics, and the structure is frozen at every temperature. Anharmonicity, the long free paths of sound waves, any electrons' heat and a film's interfaces are left out.", "known_error": "It usually reads low, and it failed its check on films. For about 55 bulk oxide glasses at room temperature, it gave a median 0.8 of the measured value, and 0.65 to 1.1 for eight in ten. About a quarter of those were measured as diffusivities, which we multiplied by our own heat capacities. For 19 oxide and nitride films the median was 0.8 too, but that range was 0.5 to 1.6, and it predicted the changes between one laboratory's films no better than assuming none. In–Zn and In–Ga–Zn oxides read 0.45 to 0.75, and no oxide of Hf or Zr could be checked. Other temperatures are nearly unchecked, and the cold values can be much lower still, as Si₃N₄'s was at 100 K.", "numerical_tests": "In tests on three to fourteen oxide cells each, other k-points, a higher cutoff or HSE06 moved the value at 300 K by under 2%. Twice the atoms moved Al₂O₃'s by 2%, and SiO₂'s by −1 ± 8%. VASP's force constants, with our own sum, agreed within 3% in two cells.", "cautions": ["Some of these results are doubtful; see the notes after them."], "at_300_k_w_per_m_k": 1.3, "its_standard_error_over_the_cells": 0.02, "by_cell_at_300_k_w_per_m_k": {"1": 1.34, "2": 1.35, "3": 1.32, "4": 1.3, "5": 1.29, "6": 1.2}, "thermal_diffusivity_at_300_k_mm2_per_s": 0.632, "by_temperature_w_per_m_k": {"100 K": 0.48, "150 K": 0.774, "200 K": 1.0, "250 K": 1.17, "300 K": 1.3, "400 K": 1.48, "500 K": 1.58, "600 K": 1.65}, "notes_on_the_results": {"cautions": ["In every cell, halving or doubling the Gaussian changes the value at 100 K by 11 to 16%."]}}, "minimum_thermal_conductivity": {"method": "Cahill and Pohl's formula, for comparison, with the speeds of sound from Voigt's averages of VASP's r²SCAN+rVV10 elastic constants. For those a learned potential proposed how the ions follow a strain.", "known_error": "For about 75 oxides and nitrides, the value at 300 K was a median 1.0 times the measured one, and 0.7 to 1.6 for eight in ten. Such cells' Young's moduli average about a fifth under the measured ones, so the speeds are probably a tenth low.", "longitudinal_and_transverse_speeds_km_per_s": [9.08, 5.21], "at_300_k_w_per_m_k": 1.5, "at_high_temperature_w_per_m_k": 2.1}, "thermodynamics": {"method": "Our harmonic sums over the same r²SCAN+rVV10 modes of our DFT code, at constant volume.", "known_error": "They weren't checked against measurements. They leave out anharmonicity, expansion, the glass transition and the configurational entropy.", "heat_capacity_j_per_g_k": {"100 K": 0.178, "150 K": 0.332, "200 K": 0.474, "250 K": 0.598, "300 K": 0.703, "400 K": 0.861, "500 K": 0.964, "600 K": 1.03}, "vibrational_entropy_at_300_k_j_per_k_and_mole_of_atoms": 10.8, "zero_point_energy_mev_per_atom": 108.0}, "vibrations": {"method": "Our sums over the same harmonic r²SCAN+rVV10 modes and Allen–Feldman diffusivities of our DFT code, with the cells pooled. A participation ratio is 1 where all atoms share a mode's energy equally.", "known_error": "They weren't checked against measurements. In four cells of various glasses, VASP's wavenumbers agreed within about 5 cm⁻¹ (root mean square). So small a cell describes the lowest band poorly, and overstates a localised mode's participation ratio.", "columns": ["per cent of the modes", "their mean diffusivity in mm²/s", "per cent of the conductivity at 300 K", "their mean participation ratio at Γ", "per cent of the infrared intensity at Γ, by the Born charges of every cell"], "by_wavenumber_per_cm": {"0 to 100": [1.2, 2.206, 7.5, 0.17, 0.1], "100 to 200": [7.8, 0.953, 19.8, 0.45, 0.6], "200 to 300": [12.3, 0.758, 23.0, 0.48, 1.5], "300 to 400": [13.6, 0.68, 20.5, 0.49, 3.3], "400 to 500": [11.9, 0.55, 12.7, 0.48, 6.2], "500 to 600": [8.4, 0.48, 6.5, 0.43, 6.0], "600 to 700": [8.6, 0.355, 4.1, 0.36, 8.8], "700 to 800": [8.6, 0.209, 1.9, 0.28, 15.5], "800 to 900": [9.0, 0.224, 1.6, 0.26, 23.8], "900 to 1000": [8.1, 0.249, 1.3, 0.22, 18.4], "1000 to 1100": [6.2, 0.282, 0.8, 0.19, 10.9], "1100 to 1200": [3.8, 0.206, 0.3, 0.1, 4.3], "1200 to 1300": [0.4, 0.116, 0.0, 0.04, 0.6], "1300 to 1400": [0.1, 0.02, 0.0, 0.02, 0.1]}}, "dielectric_response": {"method": "Perturbation theory in r²SCAN+rVV10 by our DFT code, on a shifted 2×2×2 mesh, with the ions' part from the harmonic modes at Γ. One soft mode can dominate that part in a cell, so these are medians over every cell.", "known_error": "These weren't themselves checked against measurements. In 356 oxide cells both constants were a median 2% above those of a method in VASP, whose static constant erred by about 25% against measured oxides. That one was 1.6 to 1.8 times too high for five of nine films with much La or Zr, and only 0.4 to 0.6 of the four highest measured constants, those of Nb₂O₅, SrTa₂O₆, LaLuO₃ and a bismuth borate.", "electronic_dielectric_constant": 3.64, "static_dielectric_constant": 7.79, "mean_born_charges_e": {"Al": 2.8, "N": -2.34, "O": -1.97, "Si": 3.22}}, "run_times": ["r²SCAN+rVV10 relaxation, perturbation theory with a field and Allen–Feldman sums in our DFT code, 6 runs (101 to 103 atoms): 268 to 406 s each on 16 vCPUs (AMD EPYC)."]}